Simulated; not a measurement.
{"material": "amorphous Hf₄₈La₂₉Al₂₃ oxide", "nominal_atomic_percent": {"Al": 8.39, "Hf": 17.52, "La": 10.58, "O": 63.5}, "how_its_cells_were_made": "The learned potential PET-MAD-S 1.6 cooled 6 melts of about 99 atoms (starting temperature 4000 to 4500 K) at 88 to 99 K/ps, with its pressure corrected to DFT's, to 45% of their starting temperature, and then to 300 K in a few ps. VASP, in r²SCAN+rVV10 without spin, then relaxed each glass's atoms and volume at 0 K. Springs kept the hot anions from pairing. So fast a quench leaves more disorder than a real glass has, and the composition may really crystallise or unmix.", "cell": "Number 2 of 6. One cell's values scatter about the glass's.", "atoms_in_the_cell": {"Al": 9, "Hf": 18, "La": 11, "O": 66}, "structure": {"method": "A learned potential's quench, last relaxed in r²SCAN+rVV10 by our DFT code.", "cubic_cell_side_angstrom": 11.212, "positions_angstrom": {"Al": [[8.31, 2.05, 0.61], [1.1, 7.7, 7.28], [1.86, 8.6, 10.05], [10.96, 1.62, 6.76], [5.83, 6.46, 5.41], [4.29, 10.38, 4.41], [1.33, 5.31, 2.85], [11.18, 3.25, 0.79], [6.27, 5.37, 2.85]], "Hf": [[9.35, 3.06, 8.82], [9.96, 1.51, 3.39], [2.32, 2.12, 4.28], [6.26, 4.17, 0.27], [3.29, 4.15, 0.99], [4.75, 9.88, 10.11], [8.27, 3.79, 5.39], [6.88, 4.81, 8.05], [5.76, 8.64, 7.32], [5.39, 2.42, 3.45], [1.66, 8.09, 4.42], [4.7, 2.01, 9.21], [8.91, 7.22, 6.64], [7.8, 9.08, 3.99], [1.43, 3.3, 9.43], [10.81, 10.2, 5.43], [7.83, 10.79, 9.69], [10.93, 11.03, 9.38]], "La": [[7.62, 7.36, 10.36], [2.71, 0.14, 7.38], [0.43, 4.68, 5.91], [4.36, 7.78, 1.79], [9.4, 5.81, 2.54], [11.1, 6.16, 9.99], [10.32, 9.24, 1.15], [6.88, 0.73, 6.5], [6.47, 11.01, 1.58], [2.46, 0.53, 0.95], [4.0, 6.16, 9.25]], "O": [[1.72, 6.72, 5.96], [9.0, 8.05, 2.92], [0.66, 1.28, 3.12], [4.35, 10.23, 0.97], [0.29, 11.18, 0.07], [9.55, 9.62, 9.9], [9.84, 3.33, 4.11], [1.35, 9.93, 9.06], [4.61, 5.59, 0.29], [2.28, 4.88, 10.49], [7.11, 5.77, 1.34], [10.62, 7.38, 7.68], [1.59, 2.68, 0.33], [6.29, 8.98, 2.76], [9.42, 5.66, 5.56], [4.19, 9.7, 8.07], [8.93, 5.02, 8.62], [9.27, 9.05, 5.71], [7.89, 3.11, 10.48], [2.91, 0.16, 4.95], [0.5, 6.67, 3.55], [6.9, 2.32, 1.61], [7.23, 9.95, 7.94], [4.63, 2.97, 11.09], [1.25, 2.19, 6.02], [8.64, 10.88, 3.33], [8.47, 0.35, 0.32], [1.86, 7.33, 8.81], [6.73, 9.46, 10.95], [6.05, 0.54, 9.95], [3.39, 8.89, 3.74], [0.2, 4.75, 1.63], [10.01, 0.86, 5.34], [7.63, 4.76, 3.69], [0.04, 11.12, 7.22], [4.99, 1.13, 7.44], [3.34, 2.3, 2.35], [4.14, 2.77, 4.86], [3.48, 0.35, 9.99], [8.94, 0.94, 8.73], [2.8, 5.79, 2.13], [6.7, 5.06, 6.05], [5.55, 9.96, 5.6], [9.56, 6.97, 0.38], [5.17, 0.42, 3.46], [7.44, 7.04, 7.92], [10.65, 3.73, 10.39], [7.12, 7.72, 5.45], [5.13, 3.92, 8.54], [2.84, 2.34, 8.52], [0.05, 1.89, 8.7], [1.61, 4.03, 3.99], [5.5, 8.01, 9.29], [4.83, 6.91, 6.77], [9.79, 2.43, 1.47], [0.74, 8.13, 0.07], [9.94, 3.09, 6.8], [5.2, 4.12, 2.25], [0.84, 4.68, 8.19], [0.36, 9.47, 3.71], [6.53, 5.45, 9.94], [3.43, 8.38, 10.74], [7.1, 2.28, 4.68], [5.3, 6.45, 3.76], [1.21, 9.12, 6.17], [7.59, 3.01, 7.45]]}}, "density": {"method": "The volume that VASP's r²SCAN+rVV10 gave after the learned potential's quench.", "known_error": "It was 4% from the measured density (root mean square) in 45 oxide glasses and dense films.", "g_per_cm3": 7.12}, "thermal_conductivity": {"method": "Calculated by the harmonic theory of Allen and Feldman, in r²SCAN+rVV10 without spin, by our plane-wave PAW DFT code. That relaxed the cell's atoms again at its volume, to 0.003 eV/Å, and found its force constants by perturbation theory, at 500 eV and Γ. They were interpolated to 4×4×4 wavevectors, with the long-ranged forces of the Born charges. A mode's diffusivity sums its couplings to the others by the heat flux, and we gave that sum's delta function a Gaussian's standard deviation of 1.1 meV, which is four spacings of the lower half of the modes. The modes have Bose–Einstein statistics, and the structure is frozen at every temperature. Anharmonicity, the long free paths of sound waves, any electrons' heat and a film's interfaces are left out.", "known_error": "It usually reads low, and it failed its check on films. For about 55 bulk oxide glasses at room temperature, it gave a median 0.8 of the measured value, and 0.65 to 1.1 for eight in ten. About a quarter of those were measured as diffusivities, which we multiplied by our own heat capacities. For 19 oxide and nitride films the median was 0.8 too, but that range was 0.5 to 1.6, and it predicted the changes between one laboratory's films no better than assuming none. In–Zn and In–Ga–Zn oxides read 0.45 to 0.75, and no oxide of Hf or Zr could be checked. Other temperatures are nearly unchecked, and the cold values can be much lower still, as Si₃N₄'s was at 100 K.", "at_300_k_w_per_m_k": 0.7, "along_x_y_and_z_at_300_k_w_per_m_k": [0.691, 0.713, 0.697], "by_temperature_w_per_m_k": {"100 K": 0.35, "150 K": 0.481, "200 K": 0.579, "250 K": 0.65, "300 K": 0.7, "400 K": 0.764, "500 K": 0.8, "600 K": 0.821}}, "dielectric_response": {"method": "Perturbation theory in r²SCAN+rVV10 by our DFT code, on a shifted 2×2×2 mesh, with the ions' part from the harmonic modes at Γ. One soft mode can dominate that part in a cell.", "known_error": "These weren't themselves checked against measurements. In 356 oxide cells both constants were a median 2% above those of a method in VASP, whose static constant erred by about 25% against measured oxides. That one was 1.6 to 1.8 times too high for five of nine films with much La or Zr, and only 0.4 to 0.6 of the four highest measured constants, those of Nb₂O₅, SrTa₂O₆, LaLuO₃ and a bismuth borate.", "electronic_dielectric_constant": 3.93, "static_dielectric_constant": 18.7, "mean_born_charges_e": {"Al": 2.78, "Hf": 4.7, "La": 4.19, "O": -2.36}}, "run_times": ["r²SCAN+rVV10 relaxation, perturbation theory with a field and Allen–Feldman sums in our DFT code (104 atoms): 793 s on 16 vCPUs (AMD EPYC)."]}